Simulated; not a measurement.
{"property": "adsorption energy", "adsorbate": "TiCl4", "adsorbate_name": "titanium tetrachloride", "adsorbate_formula": "Cl4Ti", "surface": "bare rutile GeO₂(110)", "series": ["Adsorption of the compounds MCl4 on bare rutile GeO₂(110), changing the central atom M", "Adsorption of TiCl4 on the bare (110) faces of rutile oxides, changing the metal"], "definition": "The energy of the slab with one adsorbate, less those of the relaxed clean slab and the free adsorbate, so that a negative one means binding. It has no zero-point, thermal or spin–orbit term.", "method": "Plane-wave PAW DFT, with a dipole correction and Gaussian smearing of 0.01 eV, extrapolated to none. r²SCAN+rVV10 relaxed the slabs at a cutoff of 570 eV with the Γ point. rev-vdW-DF2, RPBE-D3, HSE06-D3 and ωB97M-V are self-consistent single points on those structures, at 510 eV (570 for ωB97M-V). D3 is the dftd3 library's, with zero damping for RPBE and Becke–Johnson damping for HSE06. The free adsorbate is in a box, at Γ. The DFT code's cutoffs are the middle of a smooth edge, and its single points have its search for lower electronic states. The slab's runs have no spin, and that with the adsorbate was tested for a magnetic state.", "slab": "The slab was cut from the bulk crystal, with 4 trilayers, of which the lowest 2 are held. Its back is bare and relaxed. Its cell has 96 O and 48 Ge, and one adsorbate on one side, which is 0.93 per nm².", "search": "The learned potential PET-MAD with D3 and another learned potential proposed poses from 208 starts and 48 further moves. DFT took a few steps in 10 trials, and went on to relax 4. The search was for the whole molecule, and didn't look for its reactions, whose products may lie much lower. Starts were put in contact, so a barrier may lie between the gas and a structure here.", "known_errors": "Against 25 measured energies of small molecules on bare MgO, TiO₂ and ZnO, r²SCAN+rVV10 passed our check. It missed them by 0.12 eV on average (20% of their mean), always binding too strongly, and changes between like cases by 0.08 eV (23%). The other methods' errors in the energies were 9% in rev-vdW-DF2, 17% in RPBE-D3, 24% in HSE06-D3 and 19% in ωB97M-V. None of those adsorbates had Cl or Ti, so this case counts as unchecked. In 76 adsorptions of molecules on silicon and, less often, its oxide and nitride, mostly weak ones, the mean differences from our values corrected to CCSD(T) were 8% (0.05 eV) for r²SCAN+rVV10, 10% for rev-vdW-DF2, 12% for ωB97M-V, 15% for RPBE-D3 and 17% for HSE06-D3. In 70 random cases, two searches that were at least as thorough as this one differed by over 0.05 eV in five (by up to 1.2 eV, or about 50%), and in a sixth only one of them found a minimum with the molecule whole. So a lower structure is missed in a few per cent or more. In 25 cases, 1.3 to 2 times the area moved the energy by 0.02 eV on average (1%), and 0.19 at most. In 27 cases on nine crystalline faces, a slab half as thick again moved it by 0.01 eV on average (1%) and 0.08 at most, but on rutile TiO₂(110) the thickness moved it by up to 0.3 eV (12%).", "notes": ["Binding on this face changes with the number of layers. On the bare slab, split water is bound about 0.1 eV (7%) more weakly than with five or six."], "doubts": ["Some of these results are doubtful; see the notes after them."], "adsorption_energy_eV": {"r²SCAN+rVV10": -1.46, "rev-vdW-DF2": -1.06, "RPBE-D3": -0.88, "HSE06-D3": -1.61, "ωB97M-V": -1.54}, "agreement": "The 5 functionals agree on the sign. They span 0.73 eV, or 50% of r²SCAN+rVV10's value.", "lower_product_from_another_start": {"about": "So in r²SCAN+rVV10 the whole adsorbate is at best metastable. The barrier to this wasn't calculated and may be high, and other products may lie lower.", "binding": "It is split into Cl3Ti (bonded to the surface's Ge and O) and Cl (bonded to the surface's Ge). Within the adsorbate 1 Ti–Cl bond opened.", "energy_from_the_same_zero_eV": {"r²SCAN+rVV10": -2.06, "rev-vdW-DF2": -1.6, "RPBE-D3": -1.36, "HSE06-D3": -2.23, "ωB97M-V": -2.19}}, "in_r²SCAN+rVV10": {"geometry": {"about": "A bond here is a distance within 0.4 Å of the sum of two covalent radii, or 0.3 Å with H.", "binding": "Its Ti is bonded to 2 O of the surface; 2 of its Cl are each bonded to 1 Ge of the surface.", "bonds_to_the_surface": {"adsorbate Ti (which had bonds to 4 Cl) to surface O (which had bonds to 2 Ge)": {"ang": [2.0, 2.0], "bond_index_ICOBI": [0.57, 0.57]}, "adsorbate Cl (which had bonds to 1 Ti) to surface Ge (which had bonds to 5 O)": {"ang": [2.33, 2.33], "bond_index_ICOBI": [0.58, 0.58]}}, "height_of_its_lowest_Cl_over_the_outermost_O_ang": 1.06, "its_most_changed_bonds_free_and_adsorbed_ang": {"Ti–Cl": [[2.172, 2.625], [2.172, 2.623], [2.172, 2.246], [2.172, 2.214]]}, "largest_move_in_the_slab_but_for_H_ang": {"Ge": 0.31}, "shortest_distance_to_its_periodic_images_ang": 7.41}, "parts_of_the_energy_eV": {"straining_the_slab": 2.46, "straining_the_adsorbate": 4.12, "joining_the_two_in_those_shapes": -8.04}, "rVV10's_term_within_the_whole_eV": -0.65, "bader_charges_e": {"net_on_the_adsorbate's_atoms": 0.09, "at_its_closest_bonds_before_and_after": {"adsorbate Ti (which had bonds to 4 Cl)": [2.03, 2.16], "surface O (which had bonds to 2 Ge)": [-1.23, -1.26], "adsorbate Cl (which had bonds to 1 Ti)": [-0.51, -0.55], "surface Ge (which had bonds to 5 O)": [2.53, 2.49]}}, "dipole_of_the_free_adsorbate_debye": 0.0, "shift_of_the_vacuum_level_on_adsorption_eV": 0.15, "vibrations": {"about": "Harmonic and unscaled. The slab is fixed but for atoms bonded to the adsorbate (unless 6.5 or more times as heavy as their partner), so some modes are partly the slab's. The zero-point change is with all of it fixed. The adsorbed list has only modes with over 12% of their kinetic energy on the adsorbate, so it may lack the Ti–O stretching against the surface, in which mostly the slab's lighter atom moves. Modes against the surface are rough, and those under 100 cm⁻¹ aren't listed.", "free_per_cm": [505, 502, 502, 384, 133, 133, 133, 113, 113], "adsorbed_per_cm": [455, 411, 390, 374, 312, 297, 242, 235, 222, 213, 199, 174, 168, 160, 129, 126], "change_of_zero_point_energy_on_adsorption_eV": 0.04}, "structure": {"about": "In Å, from the slab's nearest atom, with z along the outward normal.", "cell_ang": [[10.619, 0.0, 0.0], [3.333, 10.083, 0.0], [0.0, 0.0, 33.0]], "adsorbate": ["Ti -0.72 -1.28 1.36", "Cl 1.78 -2.06 1.09", "Cl -1.95 0.42 2.15", "Cl -0.29 -1.87 3.45", "Cl -0.76 -3.89 1.09"], "nearest_atoms_of_the_slab": ["O 0.00 0.00 0.00", "O -2.16 -1.56 0.00", "Ge 1.84 -2.35 -1.22", "Ge -0.51 -4.05 -1.22", "Ge -1.15 -0.68 -1.33", "O 2.35 -0.52 -1.29", "O -2.40 -3.95 -1.29", "O -0.03 -2.22 -1.32", "O 3.73 -2.43 -1.13", "O -1.02 -5.86 -1.13", "O 1.36 -4.15 -1.17", "O -2.26 0.86 -1.18", "O 3.66 -4.88 0.05", "O 1.33 -6.56 0.05", "Ge 4.19 -0.69 -1.44", "Ge -2.82 -5.75 -1.44", "Ge -3.49 -2.43 -1.08", "Ge 1.24 0.99 -1.08"]}}, "orbital_levels_from_the_vacuum_eV": {"about": "A thin slab's edges differ from a thick crystal's, and may be those of either face. An empty level within 1.2 eV of the vacuum is left out.", "r²SCAN+rVV10": {"clean_slab_over_the_whole_zone": {"highest_filled": -8.26, "lowest_empty": -5.97}, "free_adsorbate": {"highest_filled": -8.6, "lowest_empty": -4.53}, "with_the_adsorbate_on_the_mesh": {"highest_filled": -8.15, "lowest_empty": -6.07, "shares_of_those_on_the_adsorbate": [0.94, 0.03]}}, "HSE06": {"clean_slab_over_the_whole_zone": {"highest_filled": -9.12, "lowest_empty": -5.63}, "free_adsorbate": {"highest_filled": -9.23, "lowest_empty": -4.11}, "with_the_adsorbate_on_the_mesh": {"highest_filled": -8.76, "lowest_empty": -5.74, "shares_of_those_on_the_adsorbate": [0.95, 0.02]}}}, "notes_on_the_results": {"doubts": ["It counts as whole, but has 2 Ti–Cl bonds stretched by over 18%, and so has gone part of the way to a reaction."]}, "runs_below": "They are those on the slab with its adsorbate, and any that ran out of memory. The references' had like inputs, and are left out with their warnings. The first steps were stopped after six on purpose, which the DFT code can call a failure.", "run_times": ["relaxations with a learned potential, and not DFT (149 atoms): 23 s on one shared H100.", "search for poses with the learned potential PET-MAD-S 1.6.0 and D3 (149 atoms): 1,013 s on 16 vCPUs (Intel Xeon).", "r²SCAN+rVV10 first steps from several poses in the DFT code, 3 runs (149 atoms): 103 to 433 s each on 8 vCPUs (AMD EPYC).", "r²SCAN+rVV10 relaxation, 3 runs (149 atoms): 41 to 142 s each on 8 vCPUs (AMD EPYC).", "r²SCAN+rVV10 forces at displaced structures, for vibrations, in the DFT code (149 atoms): 1,292 s on 8 vCPUs (AMD EPYC).", "r²SCAN+rVV10 single point, 2 runs (149 atoms): 703 to 737 s each on 8 vCPUs (Intel Xeon).", "rev-vdW-DF2 and RPBE single points, 2 runs (149 atoms): 106 to 155 s each on 8 vCPUs (Intel Xeon).", "HSE06 single point, 2 runs (149 atoms): 611 to 618 s each on 8 vCPUs (Intel Xeon).", "ωB97M-V single point, 2 runs (149 atoms): 2,512 to 3,019 s each on 8 vCPUs (Intel Xeon)."]}